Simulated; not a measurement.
{"formula": "Y2Al", "space_group": "Pnma", "property": "Bader charges", "method": {"name": "r²SCAN, with Bader's analysis of the density", "program": "our DFT code", "known_error": "In our tests on over 100 crystals, our DFT code's and VASP's mean charges of an element differed by 0.01 e in the median, and by about 0.3 e at most, in perchlorates, where our DFT code's match a calculation with all the electrons."}, "notes": ["Sites are numbered by element in the order of the structure's list, and are given only where an element's atoms differ by 0.05 e or more.", "A Bader charge is not an oxidation state: in a salt it's usually smaller, and in an alloy it also counts how the atoms share the space.", "Our own script averages the atoms' charges, and gives any maximum of the density on a bond between two like atoms of a non-metal or metalloid to those atoms.", "Electrons between the atoms, as in an electride, count as an atom's unless the density has a maximum there."], "values": {"mean_charges_e": {"Y": 1.18, "Al": -2.37}, "charges_of_unlike_sites_e": {"Y1": 1.13, "Y2": 1.24}, "mean_basin_volumes_Å3": {"Y": 20.4, "Al": 39.5}}, "structure": {"cell": {"a": 6.618, "b": 5.105, "c": 9.498}, "sites": [["Y", "4c", 0.0282, 0.25, 0.207], ["Y", "4c", 0.1871, 0.25, 0.5723], ["Al", "4c", 0.2106, 0.25, 0.8947]], "relaxed_in": "r²SCAN", "starting_structure": "a calculated one from the Materials Project"}, "ground_state": {"method": "r²SCAN", "program": "our DFT code", "energy_above_hull_meV_per_atom": 0, "magnetic_order": "none"}, "run_times": {"this_property": ["Our DFT code, r²SCAN single point with Bader charges (12 atoms, 280 k-points): 10 s on 16 vCPUs (Intel Xeon)."]}}